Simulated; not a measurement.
{"formula": "NdTa3O9", "space_group": "P2_1/m", "property": "band gap", "method": {"name": "HSE06, without phonons or spin–orbit coupling, but for the values that name the coupling", "program": "our DFT code"}, "notes": ["HSE06's band edges were sought on its k-mesh, at points where the ground state's bands lie at or near their edges, and where its own levels pointed to a narrower gap. So a place that symmetry doesn't fix is usually taken from those bands, and is only rough.", "Real 4f levels can lie within the gap, and absorb light below it.", "Coordinates of k are in the reciprocal axes of the conventional cell.", "The remaining notes are on the crystal's structure and ground state.", "Nd is calculated as trivalent, with its 4f electrons held in the core, so their moment and levels are left out. Its PAW file is pslibrary's, regenerated with an added f projector that was set by agreement with VASP.", "The ground state's values with spin–orbit coupling are our DFT code's without it, plus the changes that VASP finds in r²SCAN, since our DFT code can't add it with our PAW files that hold 4f electrons in the core."], "caution": "The crystal's structure or ground state is in some doubt; see the notes after the results.", "values": {"band_gap_eV": 4.81, "gap_type": "indirect", "valence_top_at": "near k = (0.16, 0.35, −0.15)", "conduction_bottom_at": "zone-boundary point k = (0, 0, 0.5)", "least_direct_gap_eV": 4.99, "least_direct_gap_at": "zone-boundary point k = (0, 0, 0.5)", "band_gap_with_spin_orbit_eV": 4.74, "least_direct_gap_with_spin_orbit_eV": 4.92}, "structure": {"cell": {"a": 5.404, "b": 7.546, "c": 8.217, "beta": 92.43}, "sites": [["Nd", "2e", 0.0333, 0.25, 0.4341], ["Ta", "2a", 0, 0, 0], ["Ta", "4f", 0.4739, 0.0073, 0.6992], ["O", "2e", 0.0866, 0.25, 0.9842], ["O", "2e", 0.3523, 0.25, 0.6608], ["O", "2e", 0.441, 0.25, 0.3116], ["O", "4f", 0.1544, 0.5558, 0.7869], ["O", "4f", 0.2662, 0.5377, 0.467], ["O", "4f", 0.3179, 0.5495, 0.1217]], "relaxed_in": "r²SCAN", "starting_structure": "a measured one from the Crystallography Open Database"}, "ground_state": {"method": "r²SCAN", "program": "our DFT code", "energy_above_hull_meV_per_atom": 0, "band_gap_eV": 3.79, "band_gap_with_spin_orbit_eV": 3.72, "magnetic_order_without_4f_moments": "none"}, "notes_on_the_results": {"notes": ["The gap with spin–orbit coupling is HSE06's, less the 0.07 eV that the coupling takes from the gap in VASP's r²SCAN on this structure. That is only an estimate. The least direct gap with it is estimated in the same way. The coupling can't be added in our DFT code, since our PAW files with 4f electrons in the core are only scalar-relativistic.", "The remaining notes are on the crystal's structure and ground state.", "Learned potentials relaxed some other structures of this formula and put them higher, and DFT didn't calculate them, so one may still be lower."], "on_the_method": {"known_error": "In our tests on 35 oxides of early transition metals to which it gave over 4 eV, HSE06's gap was always wider than the measured one, mostly an edge of absorption, by 1.0 eV on average."}}, "run_times": {"this_property": ["Our DFT code, HSE06 single point with band energies (26 atoms, 16 k-points, bands at 8 k-points): 1.7 min on 16 vCPUs (AMD EPYC)."]}}